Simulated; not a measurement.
{"formula": "Cu5Au4Zn", "space_group": "C2/m", "property": "Mössbauer parameters", "of": {"nucleus": "197Au"}, "method": {"name": "r²SCAN", "program": "dft", "known_error": "Those of linear gold(I) were 11 to 38% too small, and those of square-planar gold(III) up to 1.9 mm/s off, most of all where the measured one is near zero."}, "notes": ["Spin–orbit coupling is left out, which can move the gradients at and beside Au. In our tests it moved some heavy elements' by next to nothing, and Bi's in Bi₂Se₃ by over half."], "structure": {"cell": {"a": 13.887, "b": 3.919, "c": 5.38, "beta": 104.32}, "sites": [["Cu", "2a", 0, 0, 0], ["Cu", "4i", 0.1967, 0, 0.1047], ["Cu", "4i", 0.4, 0, 0.6962], ["Au", "4i", 0.1999, 0, 0.6074], ["Au", "4i", 0.4051, 0, 0.1838], ["Zn", "2c", 0, 0, 0.5]], "relaxed_in": "r²SCAN", "starting_structure": "a calculated one from the Alexandria database"}, "values": {"sites": {"Au1": {"isomer_shift_mm_per_s": null, "quadrupole_splitting_mm_per_s": 0.59, "Vzz_1e21_V_per_m2": 5.53, "asymmetry": 0.19, "Vzz_axis": "at 47° to its shortest bond (to Cu)"}, "Au2": {"isomer_shift_mm_per_s": null, "quadrupole_splitting_mm_per_s": 0.51, "Vzz_1e21_V_per_m2": 4.4, "asymmetry": 0.79, "Vzz_axis": "at 48° to its shortest bond (to Cu)"}}}, "ground_state": {"method": "r²SCAN", "program": "dft", "energy_above_hull_meV_per_atom": 11, "magnetic_order": "none"}, "notes_on_the_results": {"notes": ["The parameters are for atoms at rest. Velocities are for the γ ray of 77.3 keV. The splitting has the sign of eQVzz, for the ground level's tabulated quadrupole moment Q of +547 mb (Stone, IAEA, INDC(NDS)-0833, 2021). A site's number counts its element's sites in the structure's order.", "At Au1 the isomer shift comes out as +1.63 mm/s.", "At Au2 the isomer shift comes out as +2.14 mm/s.", "By Löwdin's projections in the DFT code, Au1's d orbitals hold 9.76 electrons, and dxy + dx²−y² − (dxz + dyz)/2 − dz² is −0.01, with z along the axis of Vzz; Au2's d orbitals hold 9.75 electrons, and dxy + dx²−y² − (dxz + dyz)/2 − dz² is −0.01, with z along the axis of Vzz. These counts move charge from anions to cations, so they compare only between sites with like neighbours, and to about 0.03 electron. A positive imbalance makes Vzz more positive, but uneven p orbitals, which aren't counted, often outweigh it.", "The isomer shift is against a source in Pt, from the density at the nucleus by a straight line that is fitted to the measured shifts of 12 sites. It misses those by nearly a fifth of their range, so the shift isn't given as a value."]}, "run_times": {"this_property": ["r²SCAN single point with electric field gradients (10 atoms, 3,240 k-points): 53 s on 16 vCPUs (Intel Xeon).", "r²SCAN single point with electric field gradients on a coarser k-mesh as a check (10 atoms, 1,440 k-points): 49 s on 16 vCPUs (Intel Xeon).", "r²SCAN single point (10 atoms, 675 k-points): 27 s on 16 vCPUs (AMD EPYC).", "Together these used 34 vCPU-minutes."]}}